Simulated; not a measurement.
{"formula": "Y(CO3)2", "space_group": "I-42d", "property": "relaxed structure and formation energy", "method": {"name": "r²SCAN", "program": "dft", "known_error": "On oxides and halides in our tests, it missed measured formation enthalpies by 0.07 eV per atom and volumes by 1% on average. Its competing phases and elements may have used one too. Put on one zero, their energies agreed within 0.13 meV per atom in nine of ten, but about one magnetic run in fifty ended in another state."}, "notes": ["A learned potential took the relaxation's first steps, and DFT finished it. No distortion of lower symmetry was looked for, except any that an order of spins or orbitals brings, so the crystal may be unstable against one.", "The hull is built from a list of measured and predicted phases of these elements, in the same method. Most of those were relaxed by a learned potential and then loosely by DFT, which in a few left the potential's cell as it was.", "In our tests the cohesive energies of 22 transition metals missed by 0.4 eV per atom on average, and a compound carries its elements' errors in proportion.", "A label such as O1 counts that element's sites, in the structure's order.", "Without a U, r²SCAN can turn an insulating oxide or halide with moments into a metal.", "r²SCAN can give a metal moments that are too large, or that the real one lacks, and can choose the wrong order."], "caution": "Some of these results are doubtful; see the notes after them.", "structure": {"cell": {"a": 7.811, "c": 6.809}, "sites": [["Y", "4a", 0, 0, 0], ["C", "8d", 0.3127, 0.25, 0.125], ["O", "8d", 0.1482, 0.25, 0.125], ["O", "16e", 0.1058, 0.1436, 0.7291]], "relaxed_in": "r²SCAN", "before_relaxation": {"source": "a calculated one from the Alexandria database", "space_group": "I-42d", "cell": {"a": 7.887, "c": 6.916}, "sites": [["Y", "4a", 0, 0, 0], ["C", "8d", 0.3169, 0.25, 0.125], ["O", "8d", 0.1519, 0.25, 0.125], ["O", "16e", 0.1024, 0.147, 0.7335]]}}, "values": {"formation_energy_eV_per_atom": -1.993, "energy_above_hull_meV_per_atom": 128, "cohesive_energy_eV_per_atom": 6.04, "band_gap_eV": 0.0, "states_at_fermi_level_per_eV_per_atom": 0.67, "unenhanced_sommerfeld_coefficient_mJ_per_K2_per_mol_of_atoms": 1.59, "density_g_per_cm3": 3.34, "volume_Å3_per_atom": 11.54, "magnetic_order": "ferromagnetic", "kind_of_order_is_decided_in_this_method": false, "net_moment_μB_per_formula_unit": 1.0, "dimensions_of_bonding": 3, "is_polar": false, "nearest_neighbours_Å": {"C–O": 1.26, "Y–O": 2.31}, "neighbours": {"Y": "8 O (4 at 2.31 and 4 at 2.42 Å) [YO₈ triangular dodecahedron]", "C": "3 O (2 at 1.26 and 1 at 1.28 Å)", "O1": "1 C at 1.28 Å and 2 Y at 2.42 Å", "O2": "1 C at 1.26 Å and 1 Y at 2.31 Å"}, "lowest_mixture_of_other_formulas": [{"formula": "Y2(CO3)3", "space_group": "I2_13", "share_of_atoms": 0.778, "formation_energy_eV_per_atom": -2.433, "structure_is_by_analogy": true}, {"formula": "CO2", "space_group": "Pa-3", "share_of_atoms": 0.167, "formation_energy_eV_per_atom": -1.365, "structure_is_from": "the Materials Project"}, {"formula": "O2", "space_group": "C2/m", "share_of_atoms": 0.056, "formation_energy_eV_per_atom": -0.028, "structure_is_from": "the Materials Project"}], "energy_above_that_mixture_meV_per_atom": 128}, "notes_on_the_results": {"notes": ["The states at the Fermi level are averaged over about 0.1 eV. Its bands overlap so little that this average may be what gives it most of them, so they and the Sommerfeld coefficient are only rough.", "The formation energy is relative to hcp Y (ferromagnetic in r²SCAN, unlike the real metal; the moments lower it by about 40 meV per atom), graphite and O₂ molecules.", "Learned potentials relaxed some other structures of this formula and put them higher, and DFT didn't calculate them. The nearest is in space group C222_1, and is estimated to lie about 260 meV per atom higher.", "The relaxed crystal is itself among the listed phases, one from Alexandria.", "The magnetic order is undecided, since a rougher run with opposed spins, which are slight within the atomic spheres, ended near or below parallel spins and wasn't followed up.", "Any gap is under 0.05 eV, as the valence and conduction bands touch or nearly do."]}, "run_times": {"relaxation_and_ground_state": ["The learned potential PET-MAD, first guess at the structure, which DFT may not use (18 atoms): 17 s on 4 vCPUs (AMD EPYC).", "r²SCAN single point, 11 runs (18 atoms): from 7 s (5×5×5 k-mesh, light settings) to 55 s (8×8×8 k-mesh, spin-polarised) on 4 vCPUs, summing to 4.7 min.", "r²SCAN single point (18 atoms, 5×5×5 k-mesh, spin-polarised, light settings): 7 s on 16 vCPUs (AMD EPYC).", "r²SCAN relaxation (18 atoms, 192 k-points, spin-polarised, 7 steps): 77 s on 4 vCPUs (Intel Xeon Platinum 8259CL).", "r²SCAN relaxation (18 atoms, 192 k-points, 7 steps): 9 s on 16 vCPUs (AMD EPYC).", "r²SCAN single point with band energies, 3 runs (18 atoms, 8×8×8 k-mesh, spin-polarised): from 35 s (bands at 16 k-points) to 1.8 min (bands at 5 k-points) on 4 vCPUs (AMD EPYC), summing to 3.4 min.", "Together these used 43 vCPU-minutes."]}}